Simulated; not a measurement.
{"formula": "K2CrO4", "space_group": "Pnma", "property": "the electronic and static permittivities, Born charges and optical vibrations at Γ", "method": {"name": "the dielectric response, starting from the crystal as relaxed in HSEsol", "program": "our DFT code", "run_in": "HSEsol", "as_run": ["Our DFT code calculated the response to a field and the vibrations at Γ by perturbation theory in HSEsol, for the relaxed crystal. The force constants come from a coarser k-mesh than usual, and are corrected by the change that r²SCAN shows between the two."], "by_quantity": ["birefringence: HSEsol, of the electrons alone, at long wavelengths; in size", "refractive index: HSEsol, of the electrons alone, at long wavelengths"], "in_general": "Perturbation theory gives the electronic permittivity and, except in most magnets, the Born charges. Where it can't take the ground state's functional, another stands in. Harmonic vibrations give the ions' part. Against measurements, r²SCAN's electronic permittivity was typically 5% off (HSE06's 2%), at worst 31% high or 66% low, and the top frequency 3%. Across 120 crystals, r²SCAN's static permittivity was typically 4% off below 20, and 21% above. Our DFT code gives the electrons' response and force constants. A repeat uses VASP. Our own scripts take slopes where runs give only forces or Berry phases, impose symmetry and sum rules, find the modes, and apply Gonze and Lee's formulas."}, "notes": ["Our DFT code calculated the response to a field and the vibrations at Γ by perturbation theory in HSEsol, for the relaxed crystal. The force constants come from a coarser k-mesh than usual, and are corrected by the change that r²SCAN shows between the two."], "caution": "Some of these results are doubtful; see the notes after them.", "values": {"electronic_permittivity": 2.64, "static_permittivity": 7.9, "refractive_index": 1.626, "birefringence": 0.019, "lowest_optical_vibration_at_Γ_in_cm⁻¹": -18, "highest_vibration_at_Γ_without_the_longitudinal_shift_in_cm⁻¹": 1013, "highest_vibration_at_Γ_with_the_longitudinal_shift_in_cm⁻¹": 1034}, "structure": {"cell": {"a": 7.573, "b": 5.83, "c": 10.304}, "sites": [["K", "4c", 0.0094, 0.25, 0.1994], ["K", "4c", 0.3353, 0.25, 0.9192], ["Cr", "4c", 0.2732, 0.25, 0.5788], ["O", "4c", 0.1985, 0.25, 0.4308], ["O", "4c", 0.4861, 0.25, 0.5784], ["O", "8d", 0.2006, 0.0232, 0.6522]], "relaxed_in": "HSEsol", "starting_structure": "a measured one from the Crystallography Open Database"}, "notes_on_the_results": {"notes": ["Electronic permittivity ε∞, with the ions held: 2.67 along a, 2.66 along b and 2.61 along c, with a mean of 2.64. Well below the gap and above the vibrations, the mean gives a refractive index of 1.626, and the birefringence is 0.019.", "Born charges in e, as means over directions: K1 +1.31, K2 +1.21 (principal values +1.07, +1.18 and +1.39), Cr +2.99, O1 −1.39 (principal values −2.66, −0.76 and −0.74), O2 −1.34 (principal values −2.77, −0.64 and −0.60), O3 −1.39 (principal values −2.75, −0.73 and −0.69).", "Static permittivity, with the ions free and the cell held: 5.80 along a, 9.58 along b and 8.42 along c, with a mean of 7.93. Of the 5.29 that the ions add to the mean, 1.14 comes from the vibration at 105 cm⁻¹ (kinetic energy 64% K and 26% O), 0.68 from that at 90 cm⁻¹ (70% K, 18% O and 12% Cr) and 0.59 from that at 48 cm⁻¹ (91% O). No mean frequency of the polar vibrations is given, since the lowest vibration came out imaginary.", "Optical vibrations at Γ, without the longitudinal shift, run from 18i to 1013 cm⁻¹, and number 81. The lowest one's kinetic energy is 56% O, 31% K and 13% Cr, and the highest one's 69% O and 31% Cr. With the field that a long polar wave brings, the highest frequency in any direction is 1034 cm⁻¹.", "The lowest frequency is too near zero to tell whether the crystal would distort, since for such a vibration a real one under 27 cm⁻¹ can't be told from an imaginary one.", "By site, the lowest vibration's kinetic energy is 37% O2, 19% O3, 18% K2, 13% Cr and 13% K1."], "on_the_method": {"caveats": ["No mean frequency of the polar vibrations is given, since the lowest vibration came out imaginary.", "The lowest frequency is too near zero to tell whether the crystal would distort, since for such a vibration a real one under 27 cm⁻¹ can't be told from an imaginary one."]}}, "run_times": {"this_calculation": ["Our DFT code, HSEsol DFPT Γ-point phonons with their ground state (28 atoms, 12 k-points): 22 min on 32 vCPUs (AMD EPYC).", "Our DFT code, r²SCAN DFPT Γ-point phonons with their ground state, 2 runs (28 atoms): 8.6 min (12 k-points) and 18 min (24 k-points) on 16 vCPUs (AMD EPYC).", "Our DFT code, HSEsol single point (28 atoms, 8 k-points): 1.8 min on 16 vCPUs (AMD EPYC).", "Our DFT code, HSEsol DFPT permittivity and Born charges with their ground state (28 atoms, 8 k-points): 6.6 min on 16 vCPUs (AMD EPYC).", "Together these used 21 vCPU-hours."]}}